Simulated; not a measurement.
{"formula": "AgMn2Se4", "space_group": "P2/m", "property": "orbital make-up of the electronic states", "method": {"name": "r²SCAN, with Löwdin's projections of the states", "program": "our DFT code", "known_error": "In our tests on 61 crystals, our DFT code and VASP agreed within 0.05 eV on a centre and 1 point on a share nine times in ten, but another choice of orbitals often changes a share by 10 to 60% of itself, and typically moves a centre by 0.1 eV, or by 0.3 for an early metal's d and 0.7 for a metal's p."}, "notes": ["Our DFT code projects the states on free atoms' orbitals, made orthogonal by Löwdin's method, and our own script averages over energy, so counts and shares are approximate.", "A shell's centre is the mean energy of the middle 80% of its filled states, over all its element's atoms, and its marks are the means around their 10% and 90% points. Its count includes its share of the bonds, so a formally empty shell has one too.", "Energies are from the Fermi level, and states are counted down to −12 eV, or −17 for Se 4p. A shell may have gaps between its marks, so its centre is a mean and needn't be a level. Weight in a distant band can pull a mark far out, and the centre too.", "Densities of states are of both spins, and are converged to about 5%, except beside narrow peaks and in dips. Those at the Fermi level are averaged over about 0.1 eV, so beside a steep edge they take in its tail.", "The rest of the states lies in shells that aren't named, such as most elements' outer s, or in no orbital, as between the atoms. Most metals' empty p shells aren't projected on, so their neighbours' counts and shares take in part of that weight.", "These states are calculated without spin–orbit coupling, which would split Se 4p.", "The remaining notes are on the crystal's structure and ground state.", "Without a U, r²SCAN can turn an insulating sulfide or selenide with moments into a metal, as r²SCAN did GaV₄S₈ in our tests, though most such metals had no gap in HSE06 either.", "r²SCAN can give a metal moments that are too large, or that the real one lacks, and can choose the wrong order."], "values": {"filled_shells": {"Ag 4d": {"electrons_per_atom": 9.8, "centre_eV": -4.17, "lower_mark_eV": -5.2, "upper_mark_eV": -2.5}, "Mn 3d": {"electrons_per_atom": 5.3, "centre_eV": -3.61, "lower_mark_eV": -4.9, "upper_mark_eV": -1.9}, "Se 4p": {"electrons_per_atom": 4.7, "centre_eV": -3.25, "lower_mark_eV": -5.5, "upper_mark_eV": -1.0}}, "states_at_the_fermi_level_per_eV_per_atom": 0.31, "mean_states_per_eV_per_atom_in_ranges_from_the_fermi_level": {"−1.5 to 0 eV": 0.43, "−0.3 to 0 eV": 0.31, "0 to 0.3 eV": 0.37, "0 to 1.5 eV": 0.47}, "shares_at_the_fermi_level_percent": {"Se 4p": 66, "Mn 3d": 25, "Ag 4d": 3, "the rest": 6}, "states_at_the_fermi_level_per_eV_per_atom_of_its_element": {"Ag 4d": 0.066, "Mn 3d": 0.27, "Se 4p": 0.36}}, "structure": {"cell": {"a": 6.356, "b": 3.699, "c": 6.489, "beta": 91.78}, "sites": [["Ag", "1a", 0, 0, 0], ["Mn", "1c", 0, 0, 0.5], ["Mn", "1h", 0.5, 0.5, 0.5], ["Se", "2m", 0.3264, 0, 0.2877], ["Se", "2n", 0.1732, 0.5, 0.7233]], "relaxed_in": "r²SCAN", "starting_structure": "a calculated one from the Alexandria database"}, "ground_state": {"method": "r²SCAN", "program": "our DFT code", "energy_above_hull_meV_per_atom": 21, "magnetic_order": "ferromagnetic"}, "notes_on_the_results": {"notes": ["Within 1.5 eV of the Fermi level the density of states, per eV and atom and averaged over about 0.1 eV, is highest (0.65) at the lower end of that range. Within 1.5 eV of the Fermi level it is lowest (0.30) at −0.10 eV.", "The remaining notes are on the crystal's structure and ground state.", "The crystal lies 21 meV per atom above another structure of this formula, one from Alexandria in space group Fd-3m."]}, "run_times": {"this_property": ["Our DFT code, r²SCAN single point with density of states (7 atoms, 360 k-points, 1,980-point k-mesh for the density of states, spin-polarised): 50 s on 16 vCPUs (AMD EPYC)."]}}